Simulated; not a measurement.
{"formula": "Mn3Te2Se4", "space_group": "P3m1", "property": "band gap", "method": {"name": "HSE06, without phonons or spin–orbit coupling", "program": "dft", "known_error": "In our tests HSE06 left no gap in two magnets that are measured to have one of about 1 eV or more."}, "notes": ["The calculation keeps the crystal's symmetry, so it could miss a gap that needs orbitals or charges to order, or atoms to pair.", "The remaining notes are on the crystal's structure and ground state.", "Without a U, r²SCAN+rVV10 can turn an insulating sulfide or selenide with moments into a metal, as r²SCAN did GaV₄S₈ in our tests, though most such metals had no gap in HSE06 either.", "r²SCAN+rVV10 can give a metal moments that are too large, or that the real one lacks, and can choose the wrong order.", "r²SCAN's large moments on Mn made several metals' volumes over 5% too large in our tests."], "caution": "The crystal's structure or ground state is in some doubt; see the notes after the results.", "structure": {"cell": {"a": 3.674, "c": 17.384}, "sites": [["Mn", "1a", 0, 0, 0], ["Mn", "1a", 0, 0, 0.3121], ["Mn", "1a", 0, 0, 0.6579], ["Te", "1b", "1/3", "2/3", 0.5626], ["Te", "1b", "1/3", "2/3", 0.9049], ["Se", "1b", "1/3", "2/3", 0.2346], ["Se", "1c", "2/3", "1/3", 0.0752], ["Se", "1c", "2/3", "1/3", 0.3899], ["Se", "1c", "2/3", "1/3", 0.7336]], "relaxed_in": "r²SCAN+rVV10", "starting_structure": "a calculated one, made by putting other elements into a structure from the Materials Project or the Crystallography Open Database and relaxing it with the learned potential PET-OMat"}, "values": {"band_gap_eV": 0.0}, "ground_state": {"method": "r²SCAN+rVV10", "program": "dft", "energy_above_hull_meV_per_atom": 58, "band_gap_eV": 0.0, "band_gap_with_spin_orbit_eV": 0.0, "magnetic_order": "ferromagnetic"}, "notes_on_the_results": {"notes": ["Neither spin has a gap at the Fermi level in HSE06.", "The remaining notes are on the crystal's structure and ground state.", "The crystal's relaxation moved far from the starting structure."]}, "run_times": {"this_property": ["HSE06 single point with band energies (9 atoms, 144 k-points, bands at 3 k-points, spin-polarised): 3.1 min on 16 vCPUs (Intel Xeon 6975P-C).", "HSE06 single point with band energies (9 atoms, 144 k-points, bands at 3 k-points, spin-polarised): 90 s on 32 vCPUs (AMD EPYC).", "PBEsol+U single point, 6 runs (9 atoms, 16 k-points, spin-polarised): 4 to 11 s each on 4 vCPUs, summing to 48 s.", "PBEsol+U search for the lowest filling of the orbitals (9 atoms, 16 k-points, spin-polarised, light settings): 13 s on 4 vCPUs (Intel Xeon 6975P-C).", "Together these used 1.7 vCPU-hours."]}}